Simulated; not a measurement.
{"material": "amorphous SiO₂/largely crystalline HfO₂ with an oxide layer of 75% Ga and 25% Nb", "family": "dipole layers between amorphous silica and largely crystalline hafnia", "design": {"dopant": "Nb", "codopant": "Ga", "share": 75}, "added_cations_1e14_per_cm2": {"Ga": 5.44, "Nb": 1.81}, "method": "Learned potentials made this structure. NEP89 quenched the two films, and PET-MAD relaxed them, and then, with every mass set to 25 u, melted the middle of the stack at 5000 K, held it at 3200 K for 4.5 ps, cooled it to 1400 K in 9 ps and then to 100 K, and relaxed it. r²SCAN at 500 eV (PAW, Γ point, dipole correction) then relaxed it for up to 12 steps, towards 0.12 eV/Å. Atoms tagged 0 stayed where the potentials put them, and those tagged 2 moved as one body. The undoped stacks' and crystalline oxides' values were calculated beforehand in the DFT code, with the same PAW files. A threshold shift is the vacuum step of a blank, which is the same stack with a layer of HfO₂, less this stack's.", "check_against_measurements": "This method missed its check: for six elements, differences between mean shifts were 0.32 V off, where 0.25 was allowed and predicting no change gives 0.44. That supports a large change's direction, and not its size. The other quantities are unchecked. No measured shift was compared for Ga. No measured shift was compared for Nb.", "limits": "There is no silicon channel, gate metal or fixed charge, and the layer was put at the interface by hand. The potentials have no explicit long-range electrostatics. PET-MAD's energies favour large dipoles more than r²SCAN's do, so it probably exaggerates differences between layers. The slab's free faces can set its gap. The melt's height is fixed by an assumed volume for each oxide, which the added thickness mostly repeats.", "note": "This is one small glass. Its step scatters from glass to glass by 0.6 to 1.2 V, depending on the layer, so only the mean of many is a prediction. A state's shares are as the DFT code divides it among the atoms, and another division would give other shares.", "zero_of_the_shifts": "The blank only adds HfO₂ to HfO₂, which should shift nothing, yet its vacuum step lies 0.26 ± 0.05 V from that of the stack with no layer, for an unknown cause. So the zero of these shifts is unsure by about that much, and those from the blank were mostly more negative than the measured ones.", "threshold_shift_of_all_cells_V": {"mean": 0.107, "standard_error": 0.062, "cells": 126, "mean_from_the_stack_with_no_layer": 0.369}, "r2SCAN": {"vacuum_step_hafnia_less_silica_eV": -1.506, "slab_gap_eV": 3.495, "highest_filled_state_shares": {"Si": 0.0, "O": 0.93, "Hf": 0.07, "Ga": 0.01, "Nb": 0.0}, "lowest_empty_state_shares": {"Si": 0.02, "O": 0.32, "Hf": 0.01, "Ga": 0.01, "Nb": 0.65}, "threshold_shift_V": 0.026, "largest_force_left_eV_per_angstrom": 0.111, "dopants": {"Ga": {"effective_coordination_number": 4.17, "oxygen_bond_angstrom": 1.882, "share_of_its_oxygens_on_Si": 0.26, "share_of_its_oxygens_on_Hf": 0.7}, "Nb": {"effective_coordination_number": 5.06, "oxygen_bond_angstrom": 1.933, "share_of_its_oxygens_on_Si": 0.67, "share_of_its_oxygens_on_Hf": 0.11}}, "Si_O_Si_bridges": 40, "oxygens_on_one_Si": 16, "O_O_bonds": 0}, "structure_from_the_learned_potentials": {"cell_angstrom": [10.5, 10.5, 29.0], "elements": "Si O Si O O O O O O Si O O Si O O O Si O O O Si O O O Si O O O O O Si O Si Si Si Si Si Si O O O O O Si Si O O O Si O O Si O Si Si O O Si O Si O O O O Si O O O O O Si O O Hf O O O O O O O O Hf Hf O Hf O O Hf O O O O O O O O O Hf Hf Hf Hf Hf Hf Hf O Hf O O O O O Hf Hf Hf Hf O O O Hf O O O Hf O O O Hf O O O O O Hf Hf O O O O Hf O Hf O O Ga O O O O O O O Ga O Ga Ga O Nb O Nb O O O Ga O Ga", "tags": "0010100110000100011111110000010100001110001101101101011001100100011011102112212211121121212121122212121112211112112122112222112222121221121212211111111111111111111111", "positions_angstrom": [[4.132, 8.754, 6.026], [2.688, 8.373, 5.324], [7.682, 10.252, 13.01], [7.721, 10.191, 6.387], [1.052, 3.902, 13.775], [3.812, 10.216, 6.634], [1.936, 1.716, 6.144], [4.21, 2.602, 10.36], [3.532, 9.135, 12.081], [5.612, 3.394, 6.738], [0.353, 2.418, 8.234], [10.269, 0.332, 6.74], [8.254, 7.881, 8.561], [9.323, 2.752, 10.436], [8.756, 3.938, 7.996], [3.432, 5.638, 8.444], [9.342, 2.672, 8.828], [2.392, 0.954, 11.211], [10.308, 7.809, 11.548], [8.261, 3.375, 17.492], [4.328, 8.983, 10.644], [5.438, 4.884, 10.609], [8.378, 3.344, 12.878], [1.559, 6.321, 10.203], [0.407, 1.832, 6.696], [3.043, 1.366, 8.414], [9.001, 9.326, 8.544], [4.945, 4.82, 6.314], [0.233, 7.231, 5.646], [7.949, 8.826, 12.218], [9.237, 6.753, 6.084], [3.506, 7.99, 9.713], [8.638, 3.799, 6.37], [2.546, 6.866, 9.069], [3.883, 5.871, 6.889], [1.753, 7.31, 6.171], [0.688, 6.482, 11.563], [8.155, 2.452, 11.536], [4.473, 10.456, 10.02], [9.83, 2.774, 5.869], [2.514, 5.866, 5.994], [5.71, 3.415, 8.342], [5.458, 4.47, 13.272], [5.314, 3.892, 14.762], [7.04, 8.724, 6.168], [4.307, 6.601, 12.233], [3.871, 1.088, 13.832], [8.46, 1.379, 8.35], [5.546, 3.403, 9.959], [8.188, 0.9, 12.021], [4.424, 7.41, 6.914], [7.164, 7.721, 11.309], [5.634, 8.903, 5.364], [5.51, 5.551, 12.078], [0.085, 1.085, 15.502], [9.16, 6.843, 7.707], [8.917, 5.226, 5.656], [3.456, 1.227, 9.987], [7.993, 7.296, 10.013], [3.354, 1.25, 6.845], [6.888, 8.104, 7.69], [10.236, 5.22, 11.716], [7.098, 3.296, 6.073], [4.581, 2.198, 6.334], [8.854, 0.055, 7.5], [6.073, 2.372, 14.729], [6.189, 10.494, 13.515], [1.863, 7.658, 7.791], [6.777, 2.692, 10.734], [5.827, 8.468, 10.857], [5.278, 0.861, 14.56], [8.114, 7.74, 5.421], [9.172, 1.464, 23.622], [8.054, 3.264, 15.53], [8.258, 4.9, 19.896], [6.363, 1.462, 23.672], [9.173, 4.967, 23.619], [7.817, 8.435, 20.069], [1.433, 3.213, 21.86], [3.928, 8.463, 23.623], [3.809, 3.794, 15.24], [4.891, 8.612, 17.972], [1.278, 8.323, 18.289], [10.467, 10.211, 23.248], [8.513, 6.223, 17.53], [1.365, 1.634, 18.46], [3.923, 1.469, 23.618], [4.911, 0.786, 18.93], [7.8, 1.464, 22.149], [2.804, 3.155, 17.962], [3.964, 6.712, 21.663], [6.923, 8.109, 15.938], [9.179, 8.465, 23.622], [0.445, 3.524, 19.113], [0.412, 6.339, 19.207], [3.92, 4.967, 23.623], [6.362, 4.962, 23.673], [3.958, 3.22, 21.663], [1.882, 3.447, 15.378], [5.217, 6.713, 23.248], [4.322, 6.912, 19.246], [2.552, 4.965, 22.147], [6.709, 5.128, 17.97], [8.988, 6.838, 19.482], [1.688, 5.029, 18.411], [6.683, 3.214, 21.859], [10.47, 6.714, 23.244], [2.617, 6.832, 17.983], [10.17, 8.781, 19.358], [5.835, 3.553, 18.796], [9.544, 7.482, 14.624], [9.209, 3.212, 21.665], [9.003, 3.038, 19.424], [8.751, 8.848, 16.015], [7.8, 4.964, 22.148], [4.16, 2.995, 19.489], [9.212, 10.212, 21.664], [1.113, 4.964, 23.67], [9.221, 1.794, 15.035], [8.693, 10.194, 19.504], [1.113, 1.462, 23.676], [6.369, 8.465, 23.674], [6.686, 10.213, 21.856], [5.212, 3.214, 23.246], [7.717, 10.053, 17.711], [2.094, 10.226, 18.217], [6.688, 6.715, 21.862], [5.22, 10.212, 23.247], [1.436, 10.214, 21.86], [3.963, 10.21, 21.666], [10.069, 1.152, 19.053], [9.213, 6.715, 21.662], [1.025, 5.0, 16.452], [2.555, 8.465, 22.149], [2.549, 1.464, 22.149], [2.697, 1.483, 20.058], [4.972, 6.011, 17.385], [1.439, 6.715, 21.854], [7.821, 1.496, 20.058], [10.463, 3.212, 23.249], [2.548, 9.196, 14.262], [7.804, 8.464, 22.15], [1.119, 8.462, 23.672], [2.937, 8.488, 19.974], [9.892, 4.348, 13.214], [10.326, 10.223, 16.26], [10.467, 7.763, 16.88], [3.257, 4.954, 19.817], [4.151, 7.152, 14.974], [6.895, 6.404, 12.196], [9.199, 4.779, 14.97], [0.556, 9.973, 12.826], [5.265, 7.552, 16.389], [0.751, 2.161, 16.595], [9.884, 8.543, 13.137], [3.556, 10.229, 19.611], [6.401, 4.557, 15.785], [3.215, 7.617, 13.466], [8.676, 9.882, 14.234], [2.232, 0.182, 13.022], [5.273, 0.222, 16.011], [1.663, 6.681, 12.935], [6.215, 6.398, 19.425], [9.951, 6.133, 16.065], [1.34, 1.333, 14.454], [5.837, 10.228, 17.668]]}, "structure_after_r2SCAN": {"cell_angstrom": [10.5, 10.5, 29.0], "elements": "Si O Si O O O O O O Si O O Si O O O Si O O O Si O O O Si O O O O O Si O Si Si Si Si Si Si O O O O O Si Si O O O Si O O Si O Si Si O O Si O Si O O O O Si O O O O O Si O O Hf O O O O O O O O Hf Hf O Hf O O Hf O O O O O O O O O Hf Hf Hf Hf Hf Hf Hf O Hf O O O O O Hf Hf Hf Hf O O O Hf O O O Hf O O O Hf O O O O O Hf Hf O O O O Hf O Hf O O Ga O O O O O O O Ga O Ga Ga O Nb O Nb O O O Ga O Ga", "tags": "0010100110000100011111110000010100001110001101101101011001100100011011102112212211121121212121122212121112211112112122112222112222121221121212211111111111111111111111", "positions_angstrom": [[4.132, 8.754, 6.026], [2.688, 8.373, 5.324], [7.629, 10.278, 12.939], [7.721, 10.191, 6.387], [1.118, 3.888, 13.481], [3.812, 10.216, 6.634], [1.936, 1.716, 6.144], [4.19, 2.652, 10.365], [3.484, 9.169, 12.026], [5.612, 3.394, 6.738], [0.353, 2.418, 8.234], [10.269, 0.332, 6.74], [8.254, 7.881, 8.561], [9.321, 2.78, 10.433], [8.756, 3.938, 7.996], [3.432, 5.638, 8.444], [9.342, 2.672, 8.828], [2.34, 0.988, 11.131], [10.396, 7.973, 11.329], [8.354, 3.484, 17.238], [4.307, 9.022, 10.603], [5.442, 4.962, 10.508], [8.374, 3.392, 12.835], [1.576, 6.271, 10.184], [0.407, 1.832, 6.696], [3.043, 1.366, 8.414], [9.001, 9.326, 8.544], [4.945, 4.82, 6.314], [0.233, 7.231, 5.646], [7.96, 8.874, 12.116], [9.237, 6.753, 6.084], [3.483, 8.026, 9.682], [8.638, 3.799, 6.37], [2.546, 6.866, 9.069], [3.883, 5.871, 6.889], [1.753, 7.31, 6.171], [0.641, 6.576, 11.464], [8.128, 2.484, 11.504], [4.482, 10.507, 10.02], [9.83, 2.774, 5.869], [2.514, 5.866, 5.994], [5.71, 3.415, 8.342], [5.4, 4.471, 13.1], [5.323, 3.91, 14.596], [7.04, 8.724, 6.168], [4.202, 6.63, 12.122], [3.814, 1.174, 13.686], [8.46, 1.379, 8.35], [5.524, 3.449, 9.944], [8.163, 0.941, 11.982], [4.424, 7.41, 6.914], [7.128, 7.752, 11.267], [5.634, 8.903, 5.364], [5.438, 5.62, 11.98], [0.071, 1.095, 15.384], [9.16, 6.843, 7.707], [8.917, 5.226, 5.656], [3.46, 1.269, 9.974], [7.966, 7.273, 9.999], [3.354, 1.25, 6.845], [6.888, 8.104, 7.69], [10.054, 5.423, 11.625], [7.098, 3.296, 6.073], [4.581, 2.198, 6.334], [8.854, 0.055, 7.5], [6.062, 2.39, 14.527], [6.096, 10.494, 13.328], [1.863, 7.658, 7.791], [6.753, 2.74, 10.722], [5.807, 8.51, 10.808], [5.233, 0.909, 14.377], [8.114, 7.74, 5.421], [9.284, 1.5, 23.351], [8.1, 3.323, 15.267], [8.354, 4.958, 19.612], [6.475, 1.498, 23.401], [9.285, 5.002, 23.349], [7.927, 8.487, 19.818], [1.545, 3.249, 21.59], [4.04, 8.499, 23.352], [3.831, 3.813, 15.102], [4.928, 8.669, 17.783], [1.394, 8.355, 17.961], [10.579, 10.247, 22.978], [8.61, 6.421, 17.247], [1.457, 1.675, 18.236], [4.035, 1.505, 23.347], [4.999, 0.849, 18.697], [7.912, 1.5, 21.878], [2.898, 3.168, 17.721], [4.076, 6.748, 21.392], [6.888, 8.171, 15.72], [9.291, 8.501, 23.352], [0.544, 3.583, 18.865], [0.526, 6.4, 18.912], [4.032, 5.002, 23.353], [6.474, 4.998, 23.402], [4.07, 3.256, 21.392], [1.914, 3.402, 15.106], [5.329, 6.749, 22.978], [4.397, 6.916, 19.041], [2.664, 5.0, 21.876], [6.816, 5.196, 17.732], [9.111, 6.904, 19.228], [1.801, 5.059, 18.133], [6.795, 3.25, 21.588], [10.582, 6.749, 22.974], [2.733, 6.86, 17.72], [10.213, 8.811, 18.944], [5.931, 3.623, 18.544], [9.484, 7.5, 14.381], [9.321, 3.248, 21.394], [9.106, 3.091, 19.152], [8.754, 8.802, 15.866], [7.912, 5.0, 21.878], [4.273, 3.002, 19.22], [9.324, 10.248, 21.394], [1.226, 5.0, 23.399], [9.23, 1.802, 14.88], [8.78, 10.25, 19.236], [1.225, 1.498, 23.405], [6.481, 8.501, 23.404], [6.798, 10.248, 21.586], [5.325, 3.25, 22.976], [7.754, 10.099, 17.474], [2.2, 10.275, 17.95], [6.8, 6.751, 21.591], [5.332, 10.248, 22.976], [1.548, 10.25, 21.59], [4.075, 10.246, 21.395], [10.178, 1.204, 18.877], [9.325, 6.751, 21.392], [1.125, 4.988, 16.184], [2.668, 8.5, 21.878], [2.661, 1.5, 21.879], [2.794, 1.51, 19.81], [5.044, 6.022, 17.17], [1.551, 6.751, 21.584], [7.906, 1.548, 19.786], [10.575, 3.248, 22.978], [2.488, 9.234, 14.191], [7.917, 8.5, 21.879], [1.232, 8.498, 23.401], [3.011, 8.519, 19.725], [9.944, 4.385, 13.036], [10.311, 10.237, 16.146], [10.726, 7.762, 16.487], [3.35, 4.986, 19.565], [4.09, 7.174, 14.849], [6.805, 6.482, 12.192], [9.305, 4.811, 14.785], [0.487, 10.05, 12.737], [5.265, 7.588, 16.207], [0.755, 2.208, 16.42], [9.854, 8.592, 12.947], [3.641, 10.249, 19.324], [6.448, 4.594, 15.558], [3.128, 7.653, 13.38], [8.573, 9.927, 14.186], [2.184, 0.205, 12.916], [5.217, 0.27, 15.826], [1.548, 6.728, 12.885], [6.316, 6.483, 19.165], [10.09, 6.174, 15.788], [1.323, 1.359, 14.326], [5.89, 10.262, 17.432]]}, "run_times": ["melt and quench of 2 cells with the learned potential PET-MAD, 64 runs (166 atoms): 2,062 to 4,913 s each on 4 vCPUs (AMD EPYC, Intel Xeon).", "r²SCAN relaxation, 128 runs (166 atoms): 105 to 1,262 s each on 16 vCPUs (AMD EPYC, Intel Xeon).", "HSE06 single point, 4 runs (166 atoms): 441 to 734 s each on 16 vCPUs (AMD EPYC)."]}